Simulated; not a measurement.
{"formula": "SrMg2Bi2", "space_group": "I4/mmm", "property": "Bader charges", "method": {"name": "r²SCAN+rVV10, with Bader's analysis of the density", "program": "our DFT code", "known_error": "In our tests on over 100 crystals, our DFT code's and VASP's mean charges of an element differed by 0.01 e in the median, and by about 0.3 e at most, in perchlorates, where our DFT code's match a calculation with all the electrons."}, "notes": ["A Bader charge is not an oxidation state: in a salt it's usually smaller, and in an alloy it also counts how the atoms share the space.", "Our own script averages the atoms' charges, and gives any maximum of the density on a bond between two like atoms of a non-metal or metalloid to those atoms.", "The values leave out spin–orbit coupling.", "The remaining notes are on the crystal's structure and ground state.", "The ground state's two gaps alone don't show whether spin–orbit coupling has inverted the bands.", "Without spin–orbit coupling, the gap in r²SCAN+rVV10 of a compound of Pb, Bi or Po can be far wider than the real one, as it is in PbTe and Bi₂Te₃.", "With spin–orbit coupling a gap in r²SCAN+rVV10 is usually too narrow, unless the bands are inverted, so it needn't be nearer the real one than the gap without."], "structure": {"cell": {"a": 4.539, "c": 14.862}, "sites": [["Sr", "2a", 0, 0, 0], ["Mg", "4d", 0, 0.5, 0.25], ["Bi", "4e", 0, 0, 0.3759]], "relaxed_in": "r²SCAN+rVV10", "starting_structure": "a calculated one from the Open Quantum Materials Database"}, "values": {"mean_charges_e": {"Sr": 1.47, "Mg": 1.5, "Bi": -2.24}, "mean_basin_volumes_Å3": {"Sr": 23.3, "Mg": 7.9, "Bi": 57.0}}, "ground_state": {"method": "r²SCAN+rVV10", "program": "our DFT code", "energy_above_hull_meV_per_atom": 95, "magnetic_order": "none"}, "notes_on_the_results": {"notes": ["The remaining notes are on the crystal's structure and ground state.", "The crystal lies 95 meV per atom above another structure of this formula, one from the Materials Project in space group P-3m1."]}, "run_times": {"this_property": ["Our DFT code, r²SCAN+rVV10 single point with Bader charges (5 atoms, 243 k-points): 9 s on 4 vCPUs (AMD EPYC)."]}}